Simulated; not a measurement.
{"formula": "SrGa2GeO6", "space_group": "C2/c", "property": "refractive index and optical absorption", "method": {"name": "r²SCAN by independent particles, moved to HSE06's gap, without excitons, local fields, phonons or spin–orbit coupling", "program": "dft", "known_error": "In our tests on 54 crystals with direct gaps over 1.2 eV, it missed the refractive index measured below the gap by 3% on average, while Abbe numbers were about a quarter too high, and absorption near the edge was often only half the measured."}, "notes": ["The remaining notes are on the crystal's structure and ground state.", "The gap in r²SCAN is typically 20 to 30% too narrow, by our tests."], "values": {"refractive_index_at_long_wavelengths": 1.73, "electronic_permittivity": 2.98, "refractive_index_at_589_nm": 1.75, "refractive_index_at_589_nm_by_polarisation": {"along b": 1.72, "perpendicular to the bc plane": 1.73, "along c": 1.8}, "birefringence_at_long_wavelengths": 0.078, "birefringence_at_589_nm": 0.081, "abbe_number": 42, "onset_of_direct_absorption_at_1_per_μm_eV": 4.51, "onset_above_band_gap_eV": 0.21, "onset_of_direct_absorption_at_10_per_μm_eV": 5.56, "direct_absorption_at_589_nm_per_μm": 0, "efficiency_of_an_ideal_solar_cell_0.5_μm_thick_by_direct_absorption_percent": 0.0}, "structure": {"cell": {"a": 11.063, "b": 9.209, "c": 6.373, "beta": 119.35}, "sites": [["Sr", "4e", 0, 0.1897, 0.25], ["Ga", "8f", 0.2007, 0.4432, 0.1574], ["Ge", "4e", 0, 0.8164, 0.25], ["O", "8f", 0.1065, 0.0767, 0.6799], ["O", "8f", 0.1064, 0.2736, 0.0155], ["O", "8f", 0.1655, 0.4298, 0.4138]], "relaxed_in": "r²SCAN", "starting_structure": "a calculated one from the Alexandria database"}, "ground_state": {"method": "r²SCAN", "program": "dft", "energy_above_hull_meV_per_atom": 84, "magnetic_order": "none"}, "notes_on_the_results": {"notes": ["Every transition is moved up by 1.16 eV, which makes the least direct gap 4.42 eV, as in HSE06. The band gap in HSE06 is 4.30 eV, and without phonons nothing is absorbed between the two.", "The transition across r²SCAN's least direct gap, at Γ, is allowed: its Kane energy 2|p|²/m is 1.22 eV, as a mean over polarisations. That is summed over the 2 transitions within about 0.03 eV of the lowest.", "Some polarisation reaches 1 per μm at 4.43 eV, and at 5.14 eV all of them do, a spread of 0.71 eV. The first polarisation lies nearly perpendicular to the bc plane and the last at 6° from c, 89° apart.", "Up to 11 eV, the mean ε₂, smoothed by 0.1 eV, has a peak of 3.1 at 10.0 eV.", "The onsets share the error of HSE06's gap. In our tests on crystals other than halides to which it gave 4 to 6 eV, HSE06 missed 14 measured band gaps by 0.4 eV on average, nearly always too narrow, and 28 edges of absorption by as much, either way."]}, "run_times": {"this_property": ["HSE06 single point with band energies (20 atoms, 3×3×3 k-mesh, bands at 5 k-points): 20 s on 16 vCPUs (AMD EPYC).", "r²SCAN single point with independent-particle optics (20 atoms, 75 k-points, 157 bands, k·p interpolation between the k-points): 76 s on 4 vCPUs (AMD EPYC).", "r²SCAN single point with independent-particle optics (20 atoms, 75 k-points, 1 k-point for the optics, 42 empty bands): 27 s on 4 vCPUs (AMD EPYC).", "Together these used 12 vCPU-minutes."]}}